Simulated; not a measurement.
{"formula": "Pd3V2S8", "space_group": "Pbam", "property": "spin–orbit splittings at the band edges", "method": {"name": "r²SCAN with spin–orbit coupling", "program": "dft", "known_error": "In our tests on 11 semiconductors with no atom heavier than tellurium, r²SCAN's split-off energies were typically 5% under the measured ones (in Carrier and Wei, arXiv:cond-mat/0403409), while its gaps are usually too narrow, and its spin splittings have had only one test against measurement (Sakano et al., arXiv:1205.3005)."}, "notes": ["The bands, and so the gap, were made self-consistent with spin–orbit coupling, with no atom moved.", "The crystal has an inversion, which with time reversal keeps every level twofold, so no band's spins are split.", "Coordinates of k are in the reciprocal axes of the conventional cell."], "caution": "The crystal's structure or ground state is in some doubt; see the notes after the results.", "values": {"r²SCAN_gap_without_the_coupling_eV": 0.48, "r²SCAN_gap_with_the_coupling_eV": 0.48, "valence_top_at": "near k = (0, 0.42, 0)", "conduction_bottom_at": "zone-boundary point k = (0, 0, 0.5)", "valence_spin_splitting_meV": 0, "valence_spin_splitting_coefficient_α_eV_Å": 0, "conduction_spin_splitting_meV": 0, "conduction_spin_splitting_coefficient_α_eV_Å": 0}, "structure": {"cell": {"a": 10.305, "b": 14.415, "c": 3.381}, "sites": [["Pd", "2a", 0, 0, 0], ["Pd", "4g", 0.1312, 0.2751, 0], ["V", "4h", 0.2041, 0.8755, 0.5], ["S", "4g", 0.0434, 0.8428, 0], ["S", "4g", 0.2254, 0.9929, 0], ["S", "4h", 0.0707, 0.378, 0.5], ["S", "4h", 0.2359, 0.7161, 0.5]], "relaxed_in": "r²SCAN", "starting_structure": "a guess, made by putting other elements into a known structure and scaling its cell"}, "ground_state": {"method": "r²SCAN", "program": "dft", "energy_above_hull_meV_per_atom": 39, "magnetic_order": "none"}, "notes_on_the_results": {"notes": ["Without the coupling, neither edge is a threefold level that lies clear of the other bands, so no split-off energy is given.", "The remaining notes are on the crystal's structure and ground state.", "Another structure of this formula, one from OQMD in space group P-3m1, lies 19 meV per atom below the crystal.", "In r²SCAN, a gap as narrow as this crystal's is often half the real one, or less."]}, "run_times": {"this_property": ["r²SCAN+SOC single point with band energies (26 atoms, 32 k-points, with a search for the band edges over many further k-points): 39 s on 16 vCPUs (Intel Xeon)."]}}